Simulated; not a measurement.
{"material": "amorphous In₇₀Hf₃₀ oxide", "family": "amorphous oxide semiconductors", "design": {"base": "In", "second": "Hf", "second_percent": 30, "third": null, "third_percent": 0, "fourth": null, "fourth_percent": 0}, "nominal_atomic_percent": {"Hf": 11.32, "In": 26.42, "O": 62.26}, "method": "One cell of this glass, which learned potentials quenched from the melt and DFT then relaxed. One cell's values scatter about the glass's. Springs kept the hot anions from pairing. So fast a quench leaves more disorder than a real glass has, and the composition may really crystallise or unmix. VASP then calculated the cells in r²SCAN+rVV10 at one k-point, without spin. A cell counts as relaxed if no force is over 0.15 eV/Å. A learned potential proposes how the ions follow a strain or a field, and directions in which it slides are pinned. That can leave one cell's modulus a fifth too high. The moduli are Voigt's averages, an upper bound. Neighbours are counted within 1.32 times the cation's usual distance to its three nearest anions, and their means are over the cations. The mean bond length averages each kind of bond's median. The formation energy is from the elements' crystals and molecules, whose runs had their own cutoff and k-meshes, with no correction. The electrons' responses are plain r²SCAN's. ε∞ is from our DFT code, by perturbation theory on a 3×3×3 mesh, with the cells as VASP had relaxed them. The ions' part of κ is VASP's, with Born charges from a finite field at one k-point. The spectrum is VASP's, of independent electrons on a 3×3×3 mesh, with the empty bands raised by HSE06's shift. Tauc's line is fitted where α is 30,000 to 200,000 per cm, and no gap is given where it ends well below the cells' lowest transitions. The index is at 633 nm, from our DFT code's ε∞, with that spectrum's dispersion.", "check_against_measurements": {"summary": "Against measurements on dense films and bulk glasses of oxides and oxynitrides, this method's mean error, and its root-mean-square error in a change, were: density 1% low and 5% (45 cases); Young's modulus 18% low and 21% (29 cases); index 1% high and 3% (34 cases); dielectric constant κ 3% low and 37% (76 cases); Tauc gap 13% low and 23% (31 cases, and 1 with no value). Over amorphous materials of all sorts, they were 1% high and 2% for 50 bond lengths, and 1% high and 13% for 53 coordination numbers. No formation energy or thermal conductivity was compared. Those cases had ε∞ from VASP's finite field at one k-point, so the index and κ with our DFT code's ε∞ haven't been compared with measurements.", "properties": {"density": {"bar": "met", "least_change_taken_as_resolved": "12%"}, "Young's modulus": {"bar": "missed, with an error in a change of 21% (23% among films), against a bar of 11% and 64% for predicting no change", "least_change_taken_as_resolved": "26%"}, "refractive index": {"bar": "missed, with an error in a change of 4.1% among films, against a bar of 3.5% and 19% for predicting no change", "least_change_taken_as_resolved": "7%"}, "dielectric constant κ": {"bar": "missed, with an error in a change of 37% (45% among films), against a bar of 15% and 90% for predicting no change", "least_change_taken_as_resolved": "57%"}, "mean bond length": {"bar": "missed, with an error in a change of 2.7% among films, against a bar of 2% and 22% for predicting no change", "least_change_taken_as_resolved": "4%"}, "mean coordination number": {"bar": "missed, with an error in a change of 13% (15% among films), against a bar of 10% and 69% for predicting no change", "least_change_taken_as_resolved": "17%"}}}, "atoms_in_the_cell": {"Hf": 11, "In": 26, "O": 61}, "density_g_per_cm3": 7.775, "youngs_modulus_gpa": 120.154, "mean_coordination": 5.865, "mean_bond_length_angstrom": 2.146, "formation_energy_ev_per_atom": -2.412, "static_dielectric_constant": 17.584, "refractive_index": 2.146, "bulk_modulus_gpa": 114.444, "shear_modulus_gpa": 45.341, "electronic_dielectric_constant": 4.421, "hse06_gap_between_levels_at_gamma_ev": 3.057, "failures": [], "structure_from_the_learned_potential": {"cubic_cell_side_angstrom": 10.84, "positions_angstrom": {"Hf": [[4.474, 3.932, 6.644], [8.84, 10.045, 0.789], [2.345, 3.413, 3.814], [4.24, 9.403, 10.527], [8.813, 8.348, 8.734], [5.823, 5.656, 3.915], [7.268, 5.0, 9.081], [3.891, 6.148, 9.613], [9.022, 2.177, 9.403], [0.489, 8.449, 5.81], [9.597, 4.652, 4.367]], "In": [[6.813, 6.909, 0.818], [0.31, 2.093, 6.043], [5.457, 1.812, 4.03], [5.756, 0.424, 7.585], [3.069, 6.419, 5.045], [8.623, 10.816, 6.541], [5.913, 1.444, 0.079], [2.896, 8.702, 7.907], [0.817, 0.256, 8.693], [7.496, 3.114, 6.184], [10.372, 5.32, 10.533], [0.039, 7.337, 2.555], [3.02, 0.073, 5.667], [5.957, 9.11, 3.411], [1.035, 8.636, 10.731], [7.775, 3.784, 1.406], [0.391, 2.243, 1.246], [4.058, 3.889, 1.406], [6.004, 7.944, 7.005], [10.52, 5.298, 7.512], [0.194, 10.496, 3.325], [3.265, 7.086, 2.006], [3.326, 0.118, 2.311], [8.281, 1.18, 3.313], [8.432, 7.408, 4.53], [2.293, 3.04, 9.266]], "O": [[1.995, 1.612, 4.794], [8.564, 3.295, 3.363], [7.288, 9.657, 7.764], [9.888, 0.657, 4.9], [4.941, 7.795, 0.693], [9.423, 6.028, 2.969], [9.986, 1.163, 7.738], [7.191, 1.187, 5.117], [2.385, 7.498, 9.556], [4.54, 7.456, 3.693], [9.088, 4.134, 8.718], [6.966, 7.252, 2.898], [4.577, 10.658, 3.993], [9.725, 8.976, 6.941], [7.652, 10.052, 2.466], [10.561, 9.186, 1.58], [6.045, 4.861, 2.014], [7.139, 3.102, 10.211], [4.402, 9.74, 6.748], [10.335, 6.362, 5.711], [6.598, 2.0, 2.078], [9.661, 3.392, 0.465], [1.85, 1.871, 7.595], [3.829, 2.248, 2.854], [0.925, 4.621, 9.065], [7.952, 8.486, 10.666], [7.648, 5.479, 4.95], [10.085, 8.605, 4.153], [7.499, 6.843, 8.108], [1.436, 9.949, 7.015], [4.961, 6.095, 5.998], [1.463, 0.672, 2.046], [10.089, 6.837, 8.908], [4.754, 7.96, 8.757], [5.753, 5.68, 10.136], [2.773, 4.345, 5.644], [6.945, 8.658, 5.257], [3.661, 4.555, 8.403], [9.545, 3.614, 6.223], [7.536, 1.625, 7.747], [9.755, 0.829, 1.95], [2.012, 7.326, 6.561], [4.977, 10.594, 1.153], [0.621, 6.725, 0.703], [3.258, 5.592, 0.545], [5.218, 0.065, 9.507], [1.677, 9.588, 4.505], [6.315, 4.161, 7.547], [3.902, 2.558, 10.65], [5.766, 3.714, 4.891], [1.77, 6.831, 3.491], [1.755, 3.656, 1.886], [4.618, 1.85, 6.429], [3.815, 4.963, 3.357], [2.721, 9.017, 1.256], [8.152, 0.706, 10.5], [0.423, 3.597, 4.318], [0.37, 1.836, 10.014], [10.246, 9.656, 9.758], [8.26, 5.581, 0.136], [2.458, 10.092, 9.649]]}}, "structure_relaxed_by_dft": {"cubic_cell_side_angstrom": 10.816, "positions_angstrom": {"Hf": [[4.46, 3.912, 6.642], [8.819, 10.026, 0.792], [2.335, 3.414, 3.785], [4.227, 9.361, 10.499], [8.789, 8.346, 8.72], [5.801, 5.647, 3.916], [7.258, 4.997, 9.06], [3.883, 6.135, 9.61], [8.996, 2.176, 9.371], [0.487, 8.426, 5.787], [9.573, 4.663, 4.347]], "In": [[6.795, 6.886, 0.83], [0.313, 2.102, 6.023], [5.445, 1.808, 4.021], [5.752, 0.423, 7.577], [3.053, 6.4, 5.053], [8.608, 10.795, 6.512], [5.917, 1.419, 0.086], [2.891, 8.683, 7.886], [0.814, 0.257, 8.667], [7.491, 3.122, 6.169], [10.352, 5.308, 10.513], [0.031, 7.33, 2.549], [3.018, 0.092, 5.664], [5.931, 9.097, 3.404], [1.033, 8.616, 10.711], [7.76, 3.777, 1.404], [0.388, 2.242, 1.234], [4.075, 3.867, 1.389], [5.985, 7.938, 6.997], [10.516, 5.301, 7.486], [0.216, 10.485, 3.31], [3.238, 7.049, 2.018], [3.324, 0.111, 2.303], [8.27, 1.176, 3.312], [8.408, 7.403, 4.538], [2.284, 3.037, 9.249]], "O": [[1.976, 1.601, 4.751], [8.544, 3.283, 3.363], [7.282, 9.641, 7.766], [9.879, 0.664, 4.878], [4.906, 7.736, 0.677], [9.377, 6.022, 2.933], [9.963, 1.165, 7.707], [7.176, 1.176, 5.121], [2.386, 7.493, 9.543], [4.52, 7.449, 3.7], [9.082, 4.135, 8.702], [6.94, 7.229, 2.911], [4.561, 10.643, 4.002], [9.699, 8.955, 6.915], [7.643, 10.021, 2.478], [10.537, 9.17, 1.566], [6.031, 4.85, 2.01], [7.128, 3.094, 10.187], [4.398, 9.712, 6.738], [10.309, 6.367, 5.681], [6.581, 1.988, 2.082], [9.631, 3.379, 0.457], [1.856, 1.87, 7.564], [3.818, 2.242, 2.839], [0.943, 4.629, 9.042], [7.925, 8.471, 10.648], [7.631, 5.459, 4.953], [10.058, 8.602, 4.14], [7.484, 6.832, 8.086], [1.43, 9.929, 6.989], [4.95, 6.065, 5.983], [1.467, 0.662, 1.997], [10.073, 6.834, 8.884], [4.748, 7.946, 8.755], [5.74, 5.651, 10.118], [2.762, 4.318, 5.63], [6.926, 8.658, 5.257], [3.66, 4.539, 8.392], [9.536, 3.631, 6.207], [7.521, 1.641, 7.748], [9.736, 0.83, 1.936], [1.986, 7.288, 6.573], [4.992, 10.532, 1.169], [0.628, 6.707, 0.708], [3.238, 5.558, 0.545], [5.214, 0.041, 9.493], [1.689, 9.557, 4.49], [6.296, 4.149, 7.533], [3.914, 2.537, 10.608], [5.745, 3.705, 4.881], [1.739, 6.791, 3.509], [1.751, 3.659, 1.86], [4.597, 1.833, 6.418], [3.807, 4.962, 3.343], [2.713, 8.988, 1.264], [8.128, 0.704, 10.477], [0.418, 3.596, 4.294], [0.359, 1.848, 9.972], [10.21, 9.646, 9.736], [8.246, 5.575, 0.13], [2.453, 10.076, 9.627]]}}, "run_times": ["r²SCAN response to a field in our DFT code, 4 runs (98 atoms): 32 to 38 s each on one H100."]}